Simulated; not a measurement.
{"formula": "Ca2B6O11", "space_group": "P2_1/c", "property": "point defect", "of": {"defect": "O vacancy", "site": ["O", "4e", 0.0709, 0.1988, 0.1543]}, "method": {"name": "HSE06 supercell at one k-point, with the atoms held where r²SCAN left them after a search in PBEsol, and corrected for its size", "program": "VASP 6.6.1, with our DFT code for the band gap and the permittivities, and pydefect 0.10.1 for the correction", "known_error": "Seven anion vacancies' levels were 0.5 eV from measured ones on average."}, "notes": ["Only the nearest neighbours are listed, so longer bonds may be left out.", "The remaining notes are on the crystal's structure and ground state.", "The gap in r²SCAN is typically 20 to 30% too narrow, by our tests."], "caution": "Some of these results are doubtful; see the notes after them.", "structure": {"cell": {"a": 8.568, "b": 10.724, "c": 8.631, "beta": 111.31}, "sites": [["Ca", "4e", 0.0251, 0.0085, 0.2814], ["Ca", "4e", 0.4157, 0.1615, 0.6406], ["B", "4e", 0.0092, 0.2495, 0.9881], ["B", "4e", 0.196, 0.237, 0.3073], ["B", "4e", 0.24, 0.6157, 0.6212], ["B", "4e", 0.2852, 0.6554, 0.1006], ["B", "4e", 0.287, 0.0635, 0.9599], ["B", "4e", 0.4163, 0.08, 0.267], ["O", "4e", 0.0709, 0.1988, 0.1543], ["O", "4e", 0.0803, 0.6527, 0.6261], ["O", "4e", 0.1142, 0.6351, 0.0287], ["O", "4e", 0.1437, 0.195, 0.4448], ["O", "4e", 0.2199, 0.5506, 0.463], ["O", "4e", 0.2239, 0.1241, 0.8075], ["O", "4e", 0.326, 0.5352, 0.7647], ["O", "4e", 0.3458, 0.7264, 0.6376], ["O", "4e", 0.362, 0.1803, 0.3462], ["O", "4e", 0.3983, 0.5582, 0.1378], ["O", "4e", 0.3997, 0.1189, 0.0959]], "relaxed_in": "r²SCAN", "starting_structure": "a calculated one from the Materials Project"}, "values": {"host_band_gap_eV": 7.52, "stable_charges": null, "transition_levels": [{"charges": "+2/0", "above_valence_band_eV": 3.84, "below_conduction_band_eV": 3.68}, {"charges": "0/-2", "above_valence_band_eV": null, "below_conduction_band_eV": null}]}, "ground_state": {"method": "r²SCAN", "program": "our DFT code", "energy_above_hull_meV_per_atom": 0, "magnetic_order": "none"}, "notes_on_the_results": {"notes": ["Charges from +2 to −2 were calculated, in a supercell of 76 atoms whose images lie 8.6 Å apart. There, at one mean-value k-point, away from Γ, VASP relaxed 16 defect structures with PBEsol, and then, with r²SCAN, the best at each charge that the defect held. A relaxation stops, often at its first step in the second functional, once it is predicted to gain under 4 meV more in the first or 8 meV in the second, and that gain is counted. One that runs out of steps may have up to 50 meV left. The size correction (after Kumagai and Oba) uses a static permittivity of 6.6 to 7.3 by axis. Of three sites it is on the one that is lowest at a charge of +2, by 1.06 and 2.04 eV in PBEsol. Its other charges were started only there, and on another site its levels may differ. Of the eleven sites that O has, only three were calculated.", "VASP then ran HSE06 on five of the defect's structures and on the perfect cell, with the atoms held. Those are the states that were stable in r²SCAN or might become so, and the hybrid hasn't tested any other charge. The valence-band top is the perfect cell's highest level, moved by r²SCAN's step from its k-point to the true top, and the gap of 7.5 eV is HSE06's by our DFT code.", "The study in r²SCAN has these doubts. At a charge of −2, but for the move of the conduction-band bottom to HSE06's, electrons are bound hardly more deeply than in the perfect crystal, if at all, and may lie on the host. So that charge isn't counted. Whether a charge more negative than 0 is stable isn't known, since that turns on an energy that this method can't give. The hybrid ran only on its structures, so a level beside a charge of −2 isn't settled here either.", "As the Fermi level rises through the gap, the defect's charge seems to go from +2 to 0, then −2. (+2/0) lies 3.84 eV above the valence-band top and 3.68 eV below the conduction-band bottom. It takes more than one electron at once (negative U), and there the charge +1 lies 0.33 eV higher. (0/−2) isn't settled, and came out 5.83 eV above the valence-band top and 1.69 eV below the conduction-band bottom. It takes more than one electron at once (negative U), and there the charge −1 lies 0.42 eV higher.", "Counting from the valence-band top, the study from r²SCAN's energies, in the same gap, has (+2/0) at 3.75 eV; (0/−2) at 5.82 eV. Not all of that study's levels are settled.", "At a charge of +2, its 2 nearest B (at first 1.43 Å away) move about 0.45 Å outwards. At a charge of 0, its 2 nearest B (at first 1.43 Å away) move about 0.25 Å inwards. At a charge of −2, one B atom nearby moves 1.1 Å, and then has 2 O at 1.54 to 1.58 Å and 1 B at 1.77 Å.", "HSE06 often makes so wide a gap too narrow, by a few tenths of an eV or, in the widest, by over 2 eV, so levels may lie further from one edge or both than is given, and one just inside the true gap may be missed."]}, "run_times": {"this_property": ["Our DFT code, r²SCAN single point (76 atoms, 16 k-points): 23 s on 16 vCPUs (Intel Xeon).", "Our DFT code, HSE06 single point (76 atoms, 8 k-points): 2.4 min on 32 vCPUs (Intel Xeon).", "Our DFT code, r²SCAN single point with band energies (76 atoms, 36 k-points, bands at 4 k-points): 23 s on 16 vCPUs (Intel Xeon).", "Our DFT code, r²SCAN DFPT Γ-point phonons, permittivity and Born charges with their ground state (76 atoms, 16 k-points, further k-points of its own for the field's response): 12 min on 16 vCPUs (Intel Xeon).", "pydefect, finite-size charge corrections, 20 runs: 2 to 5 s each on 4 vCPUs, summing to 52 s.", "Its runs, timed or not, include those on the perfect crystal, and the semilocal search for the defect's structures."]}}